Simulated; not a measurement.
{"formula": "NbWMoMn", "space_group": "F-43m", "property": "plasma frequency and Fermi velocity", "method": {"name": "r²SCAN", "program": "The DFT code and BoltzTraP2 26.3.1", "known_error": "In our tests on 28 metals, its plasma frequencies missed the measured ones by 13% in the median and were mostly too high, most of all in the magnets Fe and FeSn, at 1.7 and 2.6 times the measured."}, "notes": ["BoltzTraP2 interpolated the bands from 1903 irreducible k-points. The sums over the Fermi surface are at 300 K, without spin–orbit coupling. The plasma frequency is Drude's, unscreened. All electrons are taken to have one mean free path λ, which isn't calculated. Correlations that make electrons heavier are left out."], "structure": {"cell": {"a": 6.209}, "sites": [["Nb", "4a", 0, 0, 0], ["W", "4b", 0.5, 0.5, 0.5], ["Mo", "4c", 0.25, 0.25, 0.25], ["Mn", "4d", 0.75, 0.75, 0.75]], "relaxed_in": "r²SCAN", "starting_structure": "a calculated one from the Alexandria database"}, "values": {"plasma_frequency_eV": 3.22, "rms_fermi_velocity_1e5_m_per_s": 4.18, "resistivity_times_mean_free_path_1e-16_ohm_m2": 22.3}, "ground_state": {"method": "r²SCAN", "program": "dft", "energy_above_hull_meV_per_atom": 139, "magnetic_order": "none"}, "notes_on_the_results": {"notes": ["On their own k-mesh, these sums have 0.34 states per eV and atom at the Fermi level."]}, "run_times": {"this_property": ["r²SCAN single point with band energies, 8 runs (4 atoms, 9×9×9 k-mesh): from 6 s (bands at 56 k-points) to 23 s (bands at 752 k-points) on 4 vCPUs, summing to 1.7 min.", "r²SCAN single point with band energies (4 atoms, 9×9×9 k-mesh, bands at 1,903 k-points): 11 s on 16 vCPUs (AMD EPYC).", "BoltzTraP2, band interpolation and Boltzmann transport, 5 runs (4 atoms, 4 bands): from 7 s (56 irreducible k-points) to 53 s (1,903 irreducible k-points) on 4 vCPUs (AMD EPYC), summing to 89 s.", "Together these used 16 vCPU-minutes."]}}